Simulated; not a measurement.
{"formula": "K3Tb2SbTe6", "space_group": "C2/m", "property": "relaxed structure and formation energy", "method": {"name": "r²SCAN+rVV10", "program": "our DFT code"}, "notes": ["A learned potential took the relaxation's first steps, and DFT finished it. No distortion of lower symmetry was looked for, except any that an order of spins or orbitals brings, so the crystal may be unstable against one.", "The values with spin–orbit coupling rest on a further run, with no atom moved. All the others leave it out. In our tests on six compounds, our DFT code and VASP differed by 0.01 eV per atom on average in the coupling's effect on the formation energy.", "The hull is built from a list of measured and predicted phases of these elements, in the same method. Most of those were relaxed by a learned potential and then loosely by DFT, which in a few left the potential's cell as it was.", "A label such as K1 counts that element's sites, in the structure's order.", "The formation energy is relative to bcc K, hcp Tb (taken without spin, though weak 5d moments would lower that metal by about 20 meV per atom in r²SCAN with 4f frozen), rhombohedral Sb and trigonal Te.", "Our list of phases has no other structure of this formula, so none was compared.", "Tb is calculated as trivalent, with its 4f electrons held in the core, so their moment and levels are left out. Its PAW file is pslibrary's, regenerated with an added f projector that was set by agreement with VASP.", "Holding 4f in the core leaves false steps in formation energy from one lanthanide to the next. The energy above the hull mostly cancels these steps. A frozen 4f shell overstates the lanthanides' contraction. In our r²SCAN tests against measured cells, insulators' volumes were typically 2% too large with Pr or Nd and 1 to 2% too small with Dy to Tm, against 0.5% too large with Y, La or Lu.", "The gap in r²SCAN+rVV10 is usually too narrow, but the 4f levels that are left out, above all Pr's and Tb's, can really lie inside a wide gap, and make the real one narrower still.", "With spin–orbit coupling a gap in r²SCAN+rVV10 is usually too narrow, so it needn't be nearer the real one than the gap without.", "Its values with spin–orbit coupling are our DFT code's without it, plus the changes that VASP finds in r²SCAN, since our DFT code can't add it with our PAW files that hold 4f electrons in the core."], "values": {"formation_energy_eV_per_atom": -1.309, "energy_above_hull_meV_per_atom": 3, "band_gap_eV": 2.1, "gap_is_direct": false, "least_direct_gap_eV": 2.21, "density_g_per_cm3": 5.21, "volume_Å3_per_atom": 35.12, "magnetic_order_without_4f_moments": "none", "formation_energy_with_spin_orbit_eV_per_atom": -1.295, "band_gap_with_spin_orbit_eV": 1.94, "least_direct_gap_with_spin_orbit_eV": 2.02, "dimensions_of_bonding": 3, "is_polar": false, "nearest_neighbours_Å": {"Sb–Te": 3.08, "Tb–Te": 3.1, "K–Te": 3.48}, "neighbours": {"K1": "6 Te (4 at 3.48 and 2 at 3.50 Å) [KTe₆ octahedron, angles 79 to 101°]", "K2": "6 Te (4 at 3.48 and 2 at 3.50 Å) [KTe₆ octahedron, angles 79 to 100°]", "Tb": "6 Te at 3.10 Å [TbTe₆ octahedron]", "Sb": "6 Te at 3.08 Å [SbTe₆ octahedron]", "Te1": "1 Sb at 3.08 Å, 2 Tb at 3.10 Å and 3 K (2 at 3.48 and 1 at 3.50 Å)", "Te2": "1 Sb at 3.08 Å, 2 Tb at 3.10 Å and 3 K (2 at 3.48 and 1 at 3.50 Å)"}, "lowest_mixture_of_other_formulas": [{"formula": "KTbTe2", "space_group": "R-3m", "share_of_atoms": 0.667, "formation_energy_eV_per_atom": -1.663, "structure_is_by_analogy": true}, {"formula": "KSbTe2", "space_group": "R-3m", "share_of_atoms": 0.333, "formation_energy_eV_per_atom": -0.611, "structure_is_by_analogy": true}], "energy_above_that_mixture_meV_per_atom": 3}, "structure": {"cell": {"a": 7.759, "b": 13.437, "c": 8.488, "beta": 107.74}, "sites": [["K", "2a", 0, 0, 0], ["K", "4g", 0, 0.3334, 0], ["Tb", "4h", 0, 0.1666, 0.5], ["Sb", "2d", 0, 0.5, 0.5], ["Te", "4i", 0.2388, 0, 0.7103], ["Te", "8j", 0.2358, 0.3343, 0.7104]], "relaxed_in": "r²SCAN+rVV10", "before_relaxation": {"source": "a calculated one from the Alexandria database", "space_group": "C2/m", "cell": {"a": 7.841, "b": 13.581, "c": 8.63, "beta": 107.64}, "sites": [["K", "2a", 0, 0, 0], ["K", "4g", 0, 0.3337, 0], ["Tb", "4h", 0, 0.1667, 0.5], ["Sb", "2d", 0, 0.5, 0.5], ["Te", "4i", 0.2375, 0, 0.7068], ["Te", "8j", 0.2348, 0.3342, 0.7071]]}}, "notes_on_the_results": {"notes": ["Through its 6 Te, Tb shares edges with 3 Tb and 3 Sb. Through its 6 Te, Sb shares edges with 6 Tb. That count leaves out K.", "No moments survive from a start with parallel spins.", "The band gap is indirect, from a point near k = (0.22, 0, 0) to the zone-boundary point k = (0, 1, 0). The least direct gap lies at a point near k = (0.01, 0.51, 0.01). Here k is in the reciprocal axes of the conventional cell.", "In VASP's r²SCAN, the gap with spin–orbit coupling is 1.98 eV, against 2.14 eV without it. Its band edges weren't searched for again with spin–orbit coupling, so its gap with that may be too wide."], "on_the_method": {"known_error": "On compounds with a large volume per atom in our tests, it missed measured formation enthalpies by 0.06 eV per atom and volumes by 1.7% on average. Its competing phases and elements may have used any of our builds. Put on one zero, their energies agreed within 0.13 meV per atom in nine of ten, but about one magnetic run in fifty ended in another state."}}, "run_times": {"relaxation_and_ground_state": ["The learned potential PET-OMat, first guess at the structure, which DFT may not use (12 atoms): 6 s on 4 vCPUs (Intel Xeon).", "Our DFT code, r²SCAN+rVV10 single point (12 atoms, 3×3×3 k-mesh, spin-polarised): 31 s on 4 vCPUs (Intel Xeon).", "Our DFT code, r²SCAN+rVV10 relaxation, 2 runs (12 atoms): 16 s (100 k-points, 2 steps) and 17 s (3×3×3 k-mesh, 6 steps) on 16 vCPUs (Intel Xeon).", "Our DFT code, r²SCAN+rVV10 single point with band energies, 3 runs (12 atoms, 3×3×3 k-mesh): from 6 s (bands at 30 k-points) to 26 s (bands at 82 k-points) on 16 vCPUs, summing to 55 s.", "Our DFT code, r²SCAN+rVV10 single point with band energies (12 atoms, 3×3×3 k-mesh, bands at 15 k-points): 36 s on 4 vCPUs (Intel Xeon)."]}}